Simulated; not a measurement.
{"material": "amorphous SiO₂/largely crystalline HfO₂ with an oxide layer of 50% Be and 50% Nb", "family": "dipole layers between amorphous silica and largely crystalline hafnia", "design": {"dopant": "Nb", "codopant": "Be", "share": 50}, "added_cations_1e14_per_cm2": {"Be": 3.63, "Nb": 3.63}, "method": "Learned potentials made this structure. NEP89 quenched the two films, and PET-MAD relaxed them, and then, with every mass set to 25 u, melted the middle of the stack at 5000 K, held it at 3200 K for 4.5 ps, cooled it to 1400 K in 9 ps and then to 100 K, and relaxed it. r²SCAN at 500 eV (PAW, Γ point, dipole correction) then relaxed it for up to 12 steps, towards 0.12 eV/Å. Atoms tagged 0 stayed where the potentials put them, and those tagged 2 moved as one body. The undoped stacks' and crystalline oxides' values were calculated beforehand in the DFT code, with the same PAW files. A threshold shift is the vacuum step of a blank, which is the same stack with a layer of HfO₂, less this stack's.", "check_against_measurements": "This method missed its check: for six elements, differences between mean shifts were 0.32 V off, where 0.25 was allowed and predicting no change gives 0.44. That supports a large change's direction, and not its size. The other quantities are unchecked. No measured shift was compared for Be. No measured shift was compared for Nb.", "limits": "There is no silicon channel, gate metal or fixed charge, and the layer was put at the interface by hand. The potentials have no explicit long-range electrostatics. PET-MAD's energies favour large dipoles more than r²SCAN's do, so it probably exaggerates differences between layers. The slab's free faces can set its gap. The melt's height is fixed by an assumed volume for each oxide, which the added thickness mostly repeats.", "note": "This is one small glass. Its step scatters from glass to glass by 0.6 to 1.2 V, depending on the layer, so only the mean of many is a prediction. A state's shares are as the DFT code divides it among the atoms, and another division would give other shares.", "zero_of_the_shifts": "The blank only adds HfO₂ to HfO₂, which should shift nothing, yet its vacuum step lies 0.26 ± 0.05 V from that of the stack with no layer, for an unknown cause. So the zero of these shifts is unsure by about that much, and those from the blank were mostly more negative than the measured ones. This layer's mean shift is negative from the blank and positive from the stack with no layer, so the calculation doesn't show which way it moves a threshold.", "threshold_shift_of_all_cells_V": {"mean": -0.103, "standard_error": 0.074, "cells": 126, "mean_from_the_stack_with_no_layer": 0.166}, "r2SCAN": {"vacuum_step_hafnia_less_silica_eV": -1.94, "slab_gap_eV": 2.934, "highest_filled_state_shares": {"Si": 0.02, "O": 0.94, "Hf": 0.01, "Nb": 0.01, "Be": 0.02}, "lowest_empty_state_shares": {"Si": 0.0, "O": 0.31, "Hf": 0.06, "Nb": 0.62, "Be": 0.01}, "threshold_shift_V": 0.567, "largest_force_left_eV_per_angstrom": 0.116, "dopants": {"Be": {"effective_coordination_number": 3.38, "oxygen_bond_angstrom": 1.599, "share_of_its_oxygens_on_Si": 0.45, "share_of_its_oxygens_on_Hf": 0.27}, "Nb": {"effective_coordination_number": 4.93, "oxygen_bond_angstrom": 1.93, "share_of_its_oxygens_on_Si": 0.1, "share_of_its_oxygens_on_Hf": 0.76}}, "Si_O_Si_bridges": 42, "oxygens_on_one_Si": 12, "O_O_bonds": 0}, "structure_from_the_learned_potentials": {"cell_angstrom": [10.5, 10.5, 29.0], "elements": "Si Si Si O Si O Si O O O O Si Si Si Si O O Si O Si Si O O Si O Si O O Si O O Si O Si O Si Si O Si Si Si O O O O O O O O Si O O O O Si O O O O O O O O O O O O O O O O O O Hf Hf O O O O O O O O O Hf O O O O O O O O Hf O O O Hf O Hf O O Hf O Hf Hf Hf O O O Hf O O Hf Hf O O Hf O O Hf Hf O O O Hf Hf O O Hf Hf O Hf O O O O Hf Hf O O Hf O O Nb O Nb O O Nb O Be O Nb O O O O O O O O Be O Be Be", "tags": "1011110001110111010111011010011010000100011100000101010010010000010101112111121121112221222121112212112211222222221122221121211112112121121212211111111111111111111111", "positions_angstrom": [[1.677, 5.171, 13.407], [4.583, 10.281, 6.356], [3.862, 6.111, 11.278], [8.981, 10.346, 12.442], [8.896, 9.862, 10.91], [8.174, 4.126, 10.322], [7.96, 3.932, 8.742], [3.571, 0.845, 5.598], [2.392, 4.998, 7.86], [4.006, 9.492, 14.504], [6.101, 6.939, 9.916], [7.306, 7.382, 10.922], [2.43, 1.911, 6.115], [2.64, 1.468, 11.55], [4.903, 3.208, 10.666], [2.908, 0.785, 10.089], [4.439, 0.126, 7.959], [0.046, 2.808, 12.626], [9.932, 1.533, 7.614], [7.716, 3.433, 11.713], [8.08, 0.042, 13.784], [2.671, 5.59, 12.242], [4.771, 2.489, 9.137], [2.984, 0.267, 14.373], [4.831, 4.825, 10.85], [3.667, 1.329, 8.76], [3.209, 6.537, 9.867], [2.744, 3.464, 5.687], [8.448, 7.494, 6.913], [7.067, 6.982, 12.473], [3.053, 0.502, 12.742], [3.612, 7.319, 6.643], [0.44, 4.382, 12.691], [7.721, 10.218, 6.174], [0.664, 5.128, 5.994], [2.115, 6.365, 8.692], [6.062, 6.389, 8.382], [7.3, 1.504, 13.79], [2.249, 4.91, 6.235], [8.604, 1.15, 8.468], [9.87, 1.815, 6.01], [1.105, 1.973, 11.724], [10.131, 8.873, 10.468], [8.725, 6.704, 10.47], [9.361, 3.34, 5.673], [0.924, 1.578, 5.546], [7.606, 2.42, 8.283], [9.434, 7.773, 8.191], [8.337, 8.736, 5.872], [9.924, 7.452, 9.676], [4.711, 6.505, 7.521], [3.649, 2.734, 11.567], [7.852, 10.403, 7.787], [7.511, 8.999, 10.765], [9.651, 4.77, 6.417], [9.295, 4.494, 7.989], [0.707, 6.499, 9.487], [6.132, 10.405, 5.829], [3.072, 6.178, 5.587], [7.405, 4.342, 13.054], [4.128, 8.732, 6.057], [7.008, 7.414, 7.607], [8.808, 6.131, 6.082], [6.715, 4.896, 8.371], [2.352, 7.602, 7.653], [4.333, 7.436, 17.718], [8.712, 0.802, 5.431], [0.928, 6.463, 14.149], [2.51, 1.845, 7.742], [8.916, 0.691, 9.974], [4.482, 7.362, 12.095], [9.058, 2.595, 12.051], [8.654, 1.55, 23.496], [3.143, 6.655, 19.295], [8.398, 10.207, 19.381], [3.541, 1.604, 15.185], [9.555, 6.58, 17.802], [8.624, 3.301, 21.541], [6.894, 10.02, 17.89], [7.259, 4.853, 19.137], [0.97, 8.536, 23.569], [2.449, 4.327, 14.543], [3.636, 5.104, 17.259], [7.304, 1.597, 19.342], [4.779, 5.038, 22.025], [8.658, 8.542, 23.505], [8.622, 10.289, 21.549], [9.729, 5.118, 19.919], [5.899, 3.291, 21.729], [3.409, 1.542, 23.508], [8.627, 6.8, 21.54], [4.561, 1.503, 19.926], [0.654, 6.794, 21.74], [3.336, 3.409, 19.355], [6.783, 7.011, 17.749], [9.82, 3.257, 18.212], [3.41, 8.533, 23.496], [7.368, 6.791, 23.122], [2.095, 8.498, 19.6], [10.034, 5.046, 22.027], [6.946, 9.42, 13.919], [0.164, 1.791, 16.394], [7.363, 3.296, 23.122], [3.375, 6.772, 21.547], [8.24, 6.605, 19.343], [3.035, 10.337, 19.482], [10.034, 8.541, 22.038], [3.369, 10.295, 21.551], [3.37, 3.282, 21.542], [3.408, 5.029, 23.502], [10.035, 1.544, 22.034], [0.968, 1.544, 23.564], [0.965, 5.044, 23.56], [7.366, 10.293, 23.13], [5.341, 5.918, 16.677], [5.432, 4.112, 15.521], [0.647, 3.294, 21.743], [2.119, 10.289, 23.139], [6.219, 8.539, 23.553], [0.648, 10.291, 21.756], [8.367, 3.317, 19.529], [5.684, 1.267, 18.132], [6.213, 5.042, 23.551], [1.499, 10.357, 18.022], [8.655, 5.05, 23.492], [5.316, 8.277, 13.668], [3.387, 3.409, 16.022], [1.558, 6.77, 17.868], [9.848, 1.315, 19.806], [2.118, 6.786, 23.132], [0.528, 8.496, 18.218], [4.591, 8.517, 19.959], [4.778, 1.543, 22.031], [9.785, 8.548, 19.817], [6.216, 1.549, 23.554], [6.613, 1.84, 16.438], [7.237, 8.441, 19.766], [4.786, 8.537, 22.029], [0.507, 4.996, 18.216], [5.894, 10.292, 21.745], [9.534, 10.104, 17.714], [2.118, 3.29, 23.13], [5.9, 6.788, 21.731], [2.042, 1.682, 19.604], [0.598, 1.618, 18.214], [4.431, 2.75, 17.744], [5.755, 8.564, 18.442], [8.543, 3.499, 15.587], [9.202, 0.055, 14.989], [6.967, 2.919, 15.013], [4.473, 5.081, 19.891], [7.669, 5.86, 13.337], [1.851, 3.232, 17.692], [10.11, 6.512, 15.489], [0.137, 4.769, 16.12], [0.046, 2.361, 14.18], [1.954, 4.966, 19.636], [1.459, 0.031, 14.788], [10.324, 8.336, 16.13], [8.562, 6.296, 14.59], [4.426, 10.162, 18.014], [5.375, 6.915, 15.043], [9.53, 9.694, 16.194], [6.319, 2.684, 11.301], [10.124, 3.161, 15.581], [0.257, 0.958, 14.958]]}, "structure_after_r2SCAN": {"cell_angstrom": [10.5, 10.5, 29.0], "elements": "Si Si Si O Si O Si O O O O Si Si Si Si O O Si O Si Si O O Si O Si O O Si O O Si O Si O Si Si O Si Si Si O O O O O O O O Si O O O O Si O O O O O O O O O O O O O O O O O O Hf Hf O O O O O O O O O Hf O O O O O O O O Hf O O O Hf O Hf O O Hf O Hf Hf Hf O O O Hf O O Hf Hf O O Hf O O Hf Hf O O O Hf Hf O O Hf Hf O Hf O O O O Hf Hf O O Hf O O Nb O Nb O O Nb O Be O Nb O O O O O O O O Be O Be Be", "tags": "1011110001110111010111011010011010000100011100000101010010010000010101112111121121112221222121112212112211222222221122221121211112112121121212211111111111111111111111", "positions_angstrom": [[1.762, 4.811, 13.38], [4.583, 10.281, 6.356], [3.84, 5.927, 11.253], [9.063, 10.134, 12.421], [8.912, 9.765, 10.863], [8.171, 4.052, 10.335], [7.96, 3.932, 8.742], [3.571, 0.845, 5.598], [2.392, 4.998, 7.86], [4.024, 9.075, 14.42], [6.097, 6.879, 9.93], [7.334, 7.263, 10.911], [2.43, 1.911, 6.115], [2.7, 1.244, 11.537], [4.921, 3.069, 10.696], [2.944, 0.675, 10.043], [4.439, 0.126, 7.959], [0.059, 2.486, 12.581], [9.932, 1.533, 7.614], [7.744, 3.255, 11.674], [8.137, -0.33, 13.748], [2.662, 5.333, 12.185], [4.771, 2.489, 9.137], [2.988, -0.18, 14.239], [4.844, 4.677, 10.86], [3.667, 1.329, 8.76], [3.209, 6.455, 9.875], [2.744, 3.464, 5.687], [8.448, 7.494, 6.913], [7.093, 6.755, 12.438], [3.123, 0.179, 12.643], [3.612, 7.319, 6.643], [0.496, 4.037, 12.716], [7.721, 10.218, 6.174], [0.664, 5.128, 5.994], [2.115, 6.365, 8.692], [6.062, 6.389, 8.382], [7.349, 1.123, 13.697], [2.249, 4.91, 6.235], [8.604, 1.15, 8.468], [9.87, 1.815, 6.01], [1.146, 1.684, 11.695], [10.162, 8.81, 10.43], [8.75, 6.617, 10.435], [9.361, 3.34, 5.673], [0.924, 1.578, 5.546], [7.606, 2.42, 8.283], [9.434, 7.773, 8.191], [8.337, 8.736, 5.872], [9.933, 7.397, 9.651], [4.711, 6.505, 7.521], [3.709, 2.517, 11.629], [7.852, 10.403, 7.787], [7.53, 8.885, 10.78], [9.651, 4.77, 6.417], [9.295, 4.494, 7.989], [0.709, 6.449, 9.472], [6.132, 10.405, 5.829], [3.072, 6.178, 5.587], [7.424, 4.093, 13.046], [4.128, 8.732, 6.057], [7.008, 7.414, 7.607], [8.808, 6.131, 6.082], [6.715, 4.896, 8.371], [2.352, 7.602, 7.653], [4.391, 6.881, 17.581], [8.712, 0.802, 5.431], [1.045, 6.06, 14.196], [2.51, 1.845, 7.742], [8.89, 0.621, 9.967], [4.472, 7.137, 12.099], [9.076, 2.393, 11.974], [8.725, 0.904, 23.357], [3.219, 6.007, 19.13], [8.463, 9.619, 19.265], [3.509, 1.123, 15.111], [9.602, 5.972, 17.646], [8.694, 2.655, 21.402], [6.989, 9.424, 17.76], [7.326, 4.25, 18.984], [1.04, 7.89, 23.43], [2.578, 3.91, 14.44], [3.697, 4.551, 17.248], [7.365, 0.993, 19.21], [4.849, 4.393, 21.886], [8.728, 7.897, 23.366], [8.692, 9.644, 21.41], [9.781, 4.504, 19.78], [5.969, 2.646, 21.59], [3.479, 0.897, 23.369], [8.697, 6.155, 21.401], [4.634, 0.86, 19.784], [0.724, 6.149, 21.601], [3.4, 2.793, 19.223], [6.854, 6.42, 17.616], [9.887, 2.63, 18.11], [3.48, 7.888, 23.357], [7.438, 6.146, 22.983], [2.187, 7.877, 19.456], [10.105, 4.401, 21.888], [7.005, 9.06, 13.908], [0.247, 1.256, 16.277], [7.433, 2.65, 22.983], [3.445, 6.126, 21.409], [8.308, 5.997, 19.205], [3.124, 9.722, 19.333], [10.105, 7.896, 21.9], [3.439, 9.65, 21.412], [3.44, 2.637, 21.403], [3.478, 4.384, 23.363], [10.105, 0.898, 21.895], [1.038, 0.899, 23.425], [1.035, 4.399, 23.421], [7.436, 9.648, 22.991], [5.392, 5.392, 16.558], [5.442, 3.605, 15.44], [0.717, 2.648, 21.604], [2.189, 9.644, 23.0], [6.289, 7.894, 23.414], [0.718, 9.646, 21.617], [8.418, 2.713, 19.397], [5.75, 0.672, 17.984], [6.284, 4.397, 23.412], [1.616, 9.75, 17.867], [8.725, 4.405, 23.353], [5.392, 7.893, 13.657], [3.403, 2.902, 15.932], [1.595, 6.159, 17.737], [9.92, 0.697, 19.703], [2.188, 6.14, 22.993], [0.625, 7.914, 18.108], [4.674, 7.907, 19.824], [4.848, 0.898, 21.892], [9.847, 7.921, 19.671], [6.286, 0.903, 23.416], [6.672, 1.324, 16.326], [7.305, 7.833, 19.641], [4.856, 7.892, 21.89], [0.57, 4.372, 18.096], [5.964, 9.647, 21.606], [9.654, 9.623, 17.631], [2.189, 2.644, 22.991], [5.97, 6.143, 21.592], [2.106, 1.063, 19.461], [0.651, 0.986, 18.086], [4.471, 2.139, 17.611], [5.836, 7.978, 18.318], [8.573, 3.048, 15.565], [9.251, -0.393, 14.947], [7.009, 2.478, 14.95], [4.553, 4.446, 19.77], [7.685, 5.606, 13.3], [1.904, 2.648, 17.58], [10.169, 6.01, 15.463], [0.214, 4.206, 16.006], [0.024, 1.922, 14.096], [2.016, 4.351, 19.515], [1.456, -0.447, 14.589], [10.391, 7.841, 16.064], [8.636, 5.926, 14.53], [4.514, 9.548, 17.865], [5.474, 6.446, 14.958], [9.637, 9.212, 16.112], [6.348, 2.509, 11.27], [10.155, 2.67, 15.51], [0.275, 0.485, 14.814]]}, "run_times": ["melt and quench of 2 cells with the learned potential PET-MAD, 64 runs (166 atoms): 3,505 to 8,430 s each on 4 vCPUs (AMD EPYC).", "r²SCAN relaxation, 128 runs (166 atoms): 115 to 928 s each on 16 vCPUs (AMD EPYC, Intel Xeon).", "HSE06 single point, 4 runs (166 atoms): 408 to 660 s each on 16 vCPUs (AMD EPYC, Intel Xeon)."]}